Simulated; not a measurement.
{"formula": "Sc2Co3Ge4", "space_group": "Cmce", "property": "magnetic ground state among collinear orders", "method": {"name": "r²SCAN", "program": "dft", "known_error": "On metals of V to Ni other than oxides and halides in our tests, it told rightly whether a magnet has a net moment or is an antiferromagnet in 82 of 96, made strong magnets' net moments 14% too large on average, and gave moments to 13 of 22 that have no magnetic order. Its competing phases and elements may have used any of our builds. Put on one zero, their energies agreed within 0.13 meV per atom in nine of ten, but about one magnetic run in fifty ended in another state."}, "notes": ["The moments are spins alone, and a site's is that within a sphere whose radius is about 0.4 of its atom's shortest bond.", "A label such as Co2 counts that element's sites, in the structure's order.", "r²SCAN puts the magnetic metals Cr, Fe and Co too low in energy beside many of their compounds, so one that has been made can seem unstable, most of all where that element is among its competing phases.", "Plain r²SCAN's moments in the antiferromagnetic metals that we tested were about right where the measured ones are large, but 1 to 2 μB too high where those are about 2 μB or less. Plain r²SCAN also gives moments, small or large, to many metals that have no magnetic order."], "caution": "Some of these results are doubtful; see the notes after them.", "structure": {"cell": {"a": 5.372, "b": 13.868, "c": 6.99}, "sites": [["Sc", "8f", 0, 0.1129, 0.4067], ["Co", "4a", 0, 0, 0], ["Co", "8e", 0.25, 0.2722, 0.25], ["Ge", "8e", 0.25, 0.4429, 0.25], ["Ge", "8f", 0, 0.182, 0.0299]], "relaxed_in": "r²SCAN", "starting_structure": "a calculated one from the Alexandria database"}, "values": {"magnetic_order": "antiferromagnetic", "kind_of_order_is_decided_in_this_method": true, "net_moment_μB_per_formula_unit": 0.0, "site_moments_μB": {"Co2": [0.81, -0.81]}, "list_of_orders": [{"order": "the ground state's order (spins opposed in all of the Co2–Co2 pairs at 2.68 Å, all at 6.94 Å and none at 6.97 Å)", "energy_meV_per_magnetic_atom": -9.9}, {"order": "spins opposed in all of the Co2–Co2 pairs at 2.68 Å, none at 6.94 Å and none at 6.97 Å", "energy_meV_per_magnetic_atom": -7.4}, {"order": "spins opposed in half of the Co2–Co2 pairs at 2.68 Å, half at 6.94 Å and none at 6.97 Å (0.5 μB on Co)", "energy_meV_per_magnetic_atom": -3.8}, {"order": "no moments", "energy_meV_per_magnetic_atom": 0}]}, "ground_state": {"method": "r²SCAN", "program": "dft", "energy_above_hull_meV_per_atom": 18}, "notes_on_the_results": {"notes": ["By their coarse meshes of k-points, the list's energies can be several meV off.", "Spins are opposed in all of the Co2–Co2 pairs at 2.69 Å and in all at 3.55 Å. The spins form alternating (111) layers, 2.0 Å apart. DFT often gives a metal weak moments that the real one lacks, so this one's may not be real.", "This is the lowest state found from 17 collinear starts. The list's distances and energies, per magnetic atom, are from rougher runs with fewer k-points, on the structure relaxed from parallel spins. With the two compared states relaxed and with the full k-points, this state lies 12.9 meV per magnetic atom below the state without moments. The atoms that count as magnetic here are 2/3 of the Co."]}}